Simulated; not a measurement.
{"formula": "Ta2Mn3Co", "space_group": "R-3m", "property": "magnetic ground state among collinear orders", "method": {"name": "r²SCAN", "program": "dft", "known_error": "On metals of V to Ni other than oxides and halides in our tests, it told rightly whether a magnet has a net moment or is an antiferromagnet in 82 of 96, made strong magnets' net moments 14% too large on average, and gave moments to 13 of 22 that have no magnetic order. Its competing phases and elements may have used any of our builds. Put on one zero, their energies agreed within 0.13 meV per atom in nine of ten, but about one magnetic run in fifty ended in another state."}, "notes": ["The moments are spins alone, and a site's is that within a sphere whose radius is about 0.4 of its atom's shortest bond.", "The values with spin–orbit coupling rest on a further run, with no atom moved and the spins started along c. All the others leave it out.", "The polarisation is averaged over about 0.1 eV.", "Moments that are too large can reverse the polarisation's sign, as they do in iron.", "r²SCAN puts the magnetic metals Cr, Fe and Co too low in energy beside many of their compounds, so one that has been made can seem unstable, most of all where that element is among its competing phases.", "In our tests r²SCAN made most magnetic metals' net moments too large, a few by over half. A weak moment can be several times too large, and even a large one may not be real."], "caution": "Some of these results are doubtful; see the notes after them.", "values": {"magnetic_order": "ferromagnetic", "kind_of_order_is_decided_in_this_method": true, "net_moment_μB_per_formula_unit": 7.49, "magnetisation_T": 1.06, "site_moments_μB": {"Ta": -0.49, "Mn": 2.5, "Co": 1.42}, "spin_polarisation_at_fermi_level_percent": 9, "with_spin_orbit": {"sizes_of_spin_moments_μB": {"Ta": 0.48, "Mn": 2.5, "Co": 1.42}, "net_spin_moment_μB_per_formula_unit": 7.55}, "without_it_on_the_same_k_points": {"sizes_of_spin_moments_μB": {"Ta": 0.49, "Mn": 2.51, "Co": 1.42}, "net_spin_moment_μB_per_formula_unit": 7.55}, "list_of_orders": [{"order": "parallel spins", "energy_meV_per_magnetic_atom": 0}, {"order": "spins opposed in 1/6 of the Co–Mn pairs at 2.41 Å, 1/3 of the Mn–Mn pairs at 2.47 Å and 1/3 at 4.14 Å", "energy_meV_per_magnetic_atom": 39}, {"order": "spins opposed in 1/3 of the Co–Mn pairs at 2.41 Å, 2/3 of the Mn–Mn pairs at 2.47 Å and 2/3 at 4.14 Å (0.7 μB on Co)", "energy_meV_per_magnetic_atom": 51}]}, "structure": {"cell": {"a": 4.947, "c": 11.661}, "sites": [["Ta", "6c", 0, 0, 0.374], ["Mn", "9d", 0.5, 0, 0.5], ["Co", "3a", 0, 0, 0]], "relaxed_in": "r²SCAN", "starting_structure": "a calculated one from the Alexandria database"}, "ground_state": {"method": "r²SCAN", "program": "dft", "energy_above_hull_meV_per_atom": 64}, "notes_on_the_results": {"notes": ["By their coarse meshes of k-points, the list's energies can be several meV off.", "The opposed moments on Ta are too small to count in the order's name, and over 0.5 μB they would make it ferrimagnetic.", "This is the lowest state found from 17 collinear starts. The list's distances and energies, per Mn or Co atom, are from rougher runs with fewer k-points, on the structure relaxed from parallel spins. With the two compared states relaxed and with the full k-points, the best other state lies 22 meV per Mn or Co atom higher. The list leaves out further states, from +72 up.", "The best other state, which lay at +39 meV per Mn or Co atom in the rougher runs, has relaxed into a structure that differs from the ground state's by a strain of up to 2.2% and shifts of up to 0.05 Å. A start with parallel spins that is relaxed from there reaches no clearly lower form."]}}